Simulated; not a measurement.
{"formula": "Ni2Rh5Pt2", "space_group": "C2/m", "property": "orbital make-up of the electronic states", "method": {"name": "r²SCAN, with Löwdin's projections of the states", "program": "our DFT code", "known_error": "In our tests on 61 crystals, our DFT code and VASP agreed within 0.05 eV on a centre and 1 point on a share nine times in ten, but another choice of orbitals often changes a share by 10 to 60% of itself, and typically moves a centre by 0.1 eV, or by 0.3 for an early metal's d and 0.7 for a metal's p."}, "notes": ["Our DFT code projects the states on free atoms' orbitals, made orthogonal by Löwdin's method, and our own script averages over energy, so counts and shares are approximate.", "A shell's centre is the mean energy of the middle 80% of its filled states, over all its element's atoms, and its marks are the means around their 10% and 90% points. Its count includes its share of the bonds, so a formally empty shell has one too.", "Energies are from the Fermi level, and states are counted down to −12 eV. A shell may have gaps between its marks, so its centre is a mean and needn't be a level. Weight in a distant band can pull a mark far out, and the centre too.", "Densities of states are of both spins, and are converged to about 5%, except beside narrow peaks and in dips. Those at the Fermi level are averaged over about 0.1 eV, so beside a steep edge they take in its tail.", "The rest of the states lies in shells that aren't named, such as most elements' outer s, or in no orbital, as between the atoms. Most metals' empty p shells aren't projected on, so their neighbours' counts and shares take in part of that weight.", "These states are calculated without spin–orbit coupling, which would split Pt 5d.", "The remaining notes are on the crystal's structure and ground state.", "The magnetic orders were compared without spin–orbit coupling, which is strong on Rh, and can change which is lowest.", "r²SCAN can give a metal moments that are too large, or that the real one lacks, and can choose the wrong order."], "structure": {"cell": {"a": 11.407, "b": 3.77, "c": 6.005, "beta": 108.69}, "sites": [["Ni", "4i", 0.4439, 0, 0.67], ["Rh", "2a", 0, 0, 0], ["Rh", "4i", 0.2201, 0, 0.3324], ["Rh", "4i", 0.3354, 0, 0.9975], ["Pt", "4i", 0.1092, 0, 0.6637]], "relaxed_in": "r²SCAN", "starting_structure": "a calculated one from the Alexandria database"}, "values": {"filled_shells": {"Ni 3d": {"electrons_per_atom": 8.7, "centre_eV": -2.14, "lower_mark_eV": -4.3, "upper_mark_eV": -0.6}, "Rh 4d": {"electrons_per_atom": 8.2, "centre_eV": -2.97, "lower_mark_eV": -5.5, "upper_mark_eV": -0.6}, "Pt 5d": {"electrons_per_atom": 8.9, "centre_eV": -3.82, "lower_mark_eV": -5.9, "upper_mark_eV": -1.0}}, "states_at_the_fermi_level_per_eV_per_atom": 1.06, "mean_states_per_eV_per_atom_in_ranges_from_the_fermi_level": {"−1.5 to 0 eV": 1.46, "−0.3 to 0 eV": 1.19, "0 to 0.3 eV": 1.04, "0 to 1.5 eV": 0.85}, "shares_at_the_fermi_level_percent": {"Rh 4d": 61, "Ni 3d": 19, "Pt 5d": 14, "the rest": 6}, "states_at_the_fermi_level_per_eV_per_atom_of_its_element": {"Ni 3d": 0.9, "Rh 4d": 1.17, "Pt 5d": 0.67}}, "ground_state": {"method": "r²SCAN", "program": "our DFT code", "energy_above_hull_meV_per_atom": 41, "magnetic_order": "ferromagnetic"}, "notes_on_the_results": {"notes": ["Within 1.5 eV of the Fermi level the density of states, per eV and atom and averaged over about 0.1 eV, is highest (1.62) at −1.05 eV. Within 1.5 eV of the Fermi level it is lowest (0.28) at the upper end of that range."]}, "run_times": {"this_property": ["Our DFT code, r²SCAN single point with density of states (9 atoms, 600 k-points, 3,888-point k-mesh for the density of states, spin-polarised): 3.1 min on 16 vCPUs (Intel Xeon)."]}}